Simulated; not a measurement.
{"formula": "Na2Pu2O7", "space_group": "P2_1/m", "property": "Bader charges", "method": {"name": "r²SCAN+U (U = 1 eV on Pu), with Bader's analysis of the density", "program": "our DFT code", "known_error": "In our tests on over 100 crystals, our DFT code's and VASP's mean charges of an element differed by 0.01 e in the median, and by about 0.3 e at most, in perchlorates, where our DFT code's match a calculation with all the electrons."}, "notes": ["Sites are numbered by element in the order of the structure's list, and are given only where an element's atoms differ by 0.05 e or more.", "A Bader charge is not an oxidation state: in a salt it's usually smaller, and in an alloy it also counts how the atoms share the space.", "Our own script averages the atoms' charges, and gives any maximum of the density on a bond between two like atoms of a non-metal or metalloid to those atoms.", "The values leave out spin–orbit coupling.", "The remaining notes are on the crystal's structure and ground state.", "With spin–orbit coupling a gap in r²SCAN+U is usually too narrow, so it needn't be nearer the real one than the gap without.", "r²SCAN+U can choose the wrong magnetic order, or give one to a crystal that really has none."], "caution": "The crystal's structure or ground state is in some doubt; see the notes after the results.", "structure": {"cell": {"a": 6.235, "b": 8.075, "c": 6.648, "beta": 111.2}, "sites": [["Na", "2a", 0, 0, 0], ["Na", "2e", 0.0142, 0.25, 0.4768], ["Pu", "2d", 0.5, 0, 0.5], ["Pu", "2e", 0.4982, 0.25, 0.9603], ["O", "2e", 0.1856, 0.25, 0.8552], ["O", "2e", 0.4468, 0.25, 0.577], ["O", "2e", 0.816, 0.25, 0.0812], ["O", "4f", 0.189, 0.53, 0.4124], ["O", "4f", 0.4643, 0.0337, 0.1872]], "relaxed_in": "r²SCAN+U (U = 1 eV on Pu)", "starting_structure": "a guess, made by putting other elements into another crystal's structure, and relaxing or resizing it with learned potentials"}, "values": {"mean_charges_e": {"Na": 0.91, "Pu": 2.66, "O": -1.02}, "charges_of_unlike_sites_e": {"Pu1": 2.77, "Pu2": 2.55, "O1": -0.97, "O2": -1.11, "O3": -1.04, "O4": -0.92, "O5": -1.09}, "mean_basin_volumes_Å3": {"Na": 8.8, "Pu": 14.3, "O": 15.7}}, "ground_state": {"method": "r²SCAN+U", "program": "our DFT code", "energy_above_hull_meV_per_atom": 0, "magnetic_order": "antiferromagnetic"}, "notes_on_the_results": {"notes": ["The remaining notes are on the crystal's structure and ground state.", "The ground state's moments on plutonium are the spins alone, without the orbital moments that spin–orbit coupling brings. The real moments on plutonium, and their order, may be quite different, or they may vanish.", "The ground state's band edges weren't searched for again with spin–orbit coupling, so its gap with that may be too wide."]}, "run_times": {"this_property": ["Our DFT code, r²SCAN+U single point with Bader charges (44 atoms, 72 k-points, spin-polarised): 80 s on 16 vCPUs (AMD EPYC)."]}}